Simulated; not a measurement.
{"formula": "ScHf2Zr3", "space_group": "P-62m", "property": "optical response and colour of a metal", "method": {"name": "r²SCAN", "program": "dft", "known_error": "In our tests on 21 metals, its reflectance near 633 nm missed the measured one by 4 percentage points in the median, but by 19 to 28 in copper, TiN and AuAl₂, and in an earlier test by 38 in VN."}, "notes": ["The spectrum is that of independent particles, without local fields or spin–orbit coupling. The free electrons' damping isn't calculated, but taken as 0.1 eV. The transitions between bands are smeared by 0.1 eV, and their lifetimes, which would smooth peaks and dips, are left out.", "A reflectance is a flat surface's at normal incidence, and the colour is that of its mirror reflection in daylight. They and ε are means over polarisations. The film is free-standing and has that mean ε, and the sunlight is AM1.5G. The sphere is far smaller than the wavelength, and a value for a range is a mean over photon energy. The dip is the lowest clear local minimum from 390 to 750 nm, and its place is only rough.", "The lowest plasmon is taken as the first energy at which ε₁ rises through zero with an ε₂ under 2, or under 5 if that zero is sharp. The strongest peak of energy loss can lie far higher."], "values": {"unscreened_plasma_energy_of_free_electrons_eV": 3.19, "least_unscreened_plasma_energy_over_polarisations_eV": 2.75, "polarisation_of_plasmon_and_onset": "across c", "lowest_plasmon_eV": 7.55, "interband_onset_eV": null, "reflectance_percent": {"450 nm": 57, "550 nm": 62, "633 nm": 58, "650 nm": 56}, "permittivity_at_633_nm": {"ε1": 4.4, "ε2": 32}, "dip_in_reflectance": {"wavelength_nm": 720, "reflectance_percent": 53}, "interband_ε2": {"0.5 eV": 45, "0.75 eV": 57, "1 eV": 44, "1.25 eV": 32, "1.5 eV": 26, "2 eV": 32, "3 eV": 17, "5 eV": 7.4}, "colour_CIELAB": {"L*": 82, "a*": -1, "b*": 3, "C*": 3}, "sunlight_absorbed_by_an_opaque_piece_percent": 40, "daylight_through_a_10_nm_film_percent": 16, "width_of_hyperbolic_range_eV": 0.0, "absorption_of_a_small_sphere_in_water_um2_per_um3": {"400 to 700 nm": 12, "700 to 1350 nm": 4.6}, "mean_interband_ε2_from_800_to_2500_nm": 41}, "structure": {"cell": {"a": 5.615, "c": 5.089}, "sites": [["Sc", "1a", 0, 0, 0], ["Hf", "2c", "1/3", "2/3", 0], ["Zr", "3g", 0.3397, 0, 0.5]], "relaxed_in": "r²SCAN", "starting_structure": "a calculated one from the Open Quantum Materials Database"}, "ground_state": {"method": "r²SCAN", "program": "dft", "energy_above_hull_meV_per_atom": 22, "magnetic_order": "none"}, "notes_on_the_results": {"notes": ["The free electrons' plasma energy is 3.19 eV (3.4 across c and 2.7 along c). The plasmon is given for light polarised across c, where the crystal conducts best. That polarisation's ε₁ first rises through zero at 0.59 eV, but with an ε₂ of 42 that is too damped to count as a plasmon. The lowest zero that is sharp, or has little loss, is the plasmon at 7.55 eV. By axis, the lowest plasmons are: 7.55 eV (a zero at 0.59 eV is too damped) across c and none under 8 eV (a zero at 0.40 eV is too damped) along c.", "Up to 8 eV, the mean ε₂ of the transitions between bands has local peaks of 58 at 0.8 eV and 32 at 2.0 eV. For light polarised across c, the ε₂ of the transitions between bands is already over 1 at 0.3 eV, the lowest energy that is looked at, so no onset is given. A clear window, in which it stays under 1 just above the plasmon, is looked for only where the plasmon lies under 5 eV.", "At 633 nm, by axis, ε is 10 + 26i across c and −7.3 + 44i along c. Depending on the polarisation, it reflects 53% across c and 68% along c, a contrast of 15 points.", "The absorption of a small sphere of it in water has no strong, clear peak between 0.5 and 5 eV, but rises to 71 μm² per μm³ by 5 eV. The sphere's plasmon needs ε₁ near −3.5 and a small ε₂.", "From 0.84 eV to 1.38 eV, ε₁ is negative for one polarisation and positive for another, and that is the widest of several such stretches. But to count as hyperbolic it has to be larger in size than ε₂ in both, and no such range is 0.05 eV wide. Within that stretch it comes nearest at 0.91 eV, where ε is 8.0 + 40i across c and −16 + 76i along c."]}, "run_times": {"this_property": ["r²SCAN single point with independent-particle optics (6 atoms, 576 k-points, 121 bands, k·p interpolation between the k-points): 78 s on 4 vCPUs (AMD EPYC)."]}}